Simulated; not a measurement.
{"formula": "BaGa4", "space_group": "I4/mmm", "property": "surface energy and work function", "of": {"face": "(0 0 1)", "termination": "half a plane of Ba, with Ga at 1.30 Å beneath it as cut"}, "method": {"name": "r²SCAN on a slab", "program": "dft", "known_error": "In our r²SCAN tests, work functions were 0.2 eV too low on average and up to 0.7 (37 faces of 16 crystals), and five elements' mean surface energies within 21% of measurement; compounds' are untested."}, "notes": ["The surface stress is rough: in our test on one face of a metal, it went from 0.8 to 1.9 N/m with the mesh and the thickness.", "The cut leaves half of one plane on each side, and a face that ends in a whole plane can have very different values.", "The cut breaks 38.2 Ba–Ga (3.49 to 3.52 Å) and 4.8 Ga–Ga (2.61 Å) bonds per nm², for the two new faces together.", "The slab is bare and stoichiometric. A learned potential (PET-OMat) chose its cut and starting positions, from which r²SCAN relaxed it. A reconstruction may have been missed, and no other thickness was tried."], "structure": {"cell": {"a": 4.574, "c": 10.685}, "sites": [["Ba", "2a", 0, 0, 0], ["Ga", "4d", 0, 0.5, 0.25], ["Ga", "4e", 0, 0, 0.378]], "relaxed_in": "r²SCAN", "starting_structure": "a measured one from the Crystallography Open Database", "slab": {"atoms": 30, "thickness_A": 16.0, "surface_cell": {"a": 6.47, "b": 6.47, "gamma": 90.0}}}, "values": {"surface_energy_J_per_m2": 0.94, "work_function_eV": 2.15, "tensile_surface_stress_averaged_over_directions_N_per_m": 1.2, "outer_atoms_move_out_from_slab_middle_A": {"Ba": -0.14}}, "ground_state": {"method": "r²SCAN", "program": "dft", "energy_above_hull_meV_per_atom": 0, "magnetic_order": "none"}, "notes_on_the_results": {"notes": ["Another cut of this face gives 0.97 J/m², as the mean of its two sides."]}, "run_times": {"this_property": ["The learned potential PET-OMat, first guess at the structure, which DFT may not use (5 atoms): 11 s on 4 vCPUs (Intel Xeon).", "The learned potential PET-OMat, screening and relaxations of candidate slabs, 3 runs (at most 112 atoms): from 29 s (1 face) to 3.0 min (13 faces) on 16 vCPUs (Intel Xeon), summing to 4.0 min.", "r²SCAN relaxation in a fixed cell, 5 runs (cell with vacuum): from 26 s (15 atoms, 64 k-points, 4 steps) to 67 s (20 atoms, 64 k-points, 5 steps) on 16 vCPUs (AMD EPYC), summing to 4.5 min.", "r²SCAN single point, 6 runs: from 30 s (10 atoms, 1,053 k-points) to 81 s (20 atoms, 144 k-points, cell with vacuum) on 16 vCPUs (AMD EPYC), summing to 5.2 min.", "r²SCAN single point, 4 runs: from 32 s (5 atoms, 1,872 k-points) to 61 s (5 atoms, 1,944 k-points) on 4 vCPUs (AMD EPYC), summing to 2.8 min.", "Together these used 3.9 vCPU-hours.", "These runs were for 5 cuts of its faces together."]}}